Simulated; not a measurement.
{"formula": "Au4In", "space_group": "C2/m", "property": "electric field gradients and quadrupole couplings", "method": {"name": "r²SCAN", "program": "dft", "known_error": "These runs use's own PAW data, which differ from the ground state's."}, "notes": ["The gradients are for atoms at rest. Vzz is the tensor's principal value of largest size. A coupling is the size of eQVzz/h, for the isotope's tabulated quadrupole moment Q (Stone, IAEA, INDC(NDS)-0833, 2021). A site's number counts its element's sites in the structure's order.", "Spin–orbit coupling is left out, which can move the gradients at and beside Au and In. In our tests it moved some heavy elements' by next to nothing, and Bi's in Bi₂Se₃ by over half.", "The remaining notes are on the crystal's structure and ground state.", "The crystal's structure is within 0.1 Å of space group I4/m."], "caution": "Some of these results are doubtful; see the notes after them.", "values": {"sites": {"Au1": {"Vzz_1e21_V_per_m2": 5.34, "asymmetry": 0.7, "Vzz_axis": "at 79° to its shortest bond (to Au)", "isotope": "197Au", "quadrupole_coupling_size_MHz": 70.6, "highest_NQR_line_MHz": 38.1}, "Au2": {"Vzz_1e21_V_per_m2": 5.64, "asymmetry": 0.75, "Vzz_axis": "at 76° to its shortest bond (to Au)", "isotope": "197Au", "quadrupole_coupling_size_MHz": 74.6, "highest_NQR_line_MHz": 40.6}, "In": {"Vzz_1e21_V_per_m2": 1.18, "asymmetry": 0.42, "isotope": "115In", "quadrupole_coupling_size_MHz": 22.0, "highest_NQR_line_MHz": 3.61}}}, "structure": {"cell": {"a": 9.349, "b": 4.163, "c": 6.594, "beta": 134.84}, "sites": [["Au", "4i", 0.1979, 0, 0.802], ["Au", "4i", 0.396, 0, 0.594], ["In", "2a", 0, 0, 0]], "relaxed_in": "r²SCAN", "starting_structure": "a calculated one from the Alexandria database"}, "ground_state": {"method": "r²SCAN", "program": "dft", "energy_above_hull_meV_per_atom": 2, "magnetic_order": "none"}, "notes_on_the_results": {"notes": ["By Löwdin's projections in the DFT code, Au1's d orbitals hold 9.74 electrons, and dxy + dx²−y² − (dxz + dyz)/2 − dz² is +0.02, with z along the axis of Vzz; Au2's d orbitals hold 9.74 electrons, and dxy + dx²−y² − (dxz + dyz)/2 − dz² is +0.02, with z along the axis of Vzz. These counts move charge from anions to cations, so they compare only between sites with like neighbours, and to about 0.03 electron. A positive imbalance makes Vzz more positive, but uneven p orbitals, which aren't counted, often outweigh it.", "The gradient at Au1 and Au2 is less sure than the known error says. Those of linear gold(I) were 11 to 38% too small, and those of square-planar gold(III) up to 1.9 mm/s off, most of all where the measured one is near zero.", "At In, a coarser mesh of k-points may change the gradient by up to a quarter, or by 0.04 × 10²¹ V/m² where it is small.", "The remaining notes are on the crystal's structure and ground state.", "The crystal's relaxation began in space group P-1 with 5 atoms in the primitive cell, and ended within 0.03 Å of the higher symmetry of space group C2/m."]}, "run_times": {"this_property": ["r²SCAN single point with electric field gradients (5 atoms, 5,120 k-points): 48 s on 16 vCPUs (Intel Xeon).", "r²SCAN single point with electric field gradients on a coarser k-mesh as a check (5 atoms, 2,535 k-points): 45 s on 16 vCPUs (Intel Xeon).", "r²SCAN single point (5 atoms, 1,080 k-points): 15 s on 16 vCPUs (AMD EPYC).", "Together these used 29 vCPU-minutes."]}}